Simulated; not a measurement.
{"formula": "RbCeNiS3", "space_group": "Cmcm", "property": "refractive index and optical absorption", "method": {"name": "r²SCAN+rVV10 by independent particles, moved to HSE06's gap, without excitons, local fields, phonons or spin–orbit coupling", "program": "dft", "known_error": "We have no test on magnets, and in our tests on 54 other crystals with direct gaps over 1.2 eV, it missed the refractive index measured below the gap by 3% on average."}, "notes": ["HSE06 can open a false gap in a magnetic chalcogenide, pnictide or intermetallic compound of V, Cr, Fe, Co or Ni that is really a metal, or make a real gap far too wide: in one of our tests three times the measured one.", "The onsets share the error of HSE06's gap. In our tests on 44 magnetic insulators of 3d metals, HSE06 missed the measured gap, mostly an edge of absorption, by 0.7 eV on average, and was usually too wide.", "The remaining notes are on the crystal's structure and ground state.", "r²SCAN leaves the 4f electron of trivalent Ce at the Fermi level, which can make an insulator a metal. A partly filled 4f shell has several states in r²SCAN, and a calculation can end in one that is up to 0.1 eV per atom above the lowest.", "r²SCAN's large moments can open a gap in a chalcogenide or pnictide of Fe, Co or Ni that is really a metal, as FeSe is, though a real gap may also be over twice as wide.", "r²SCAN+rVV10 can choose the wrong magnetic order, or give one to a crystal that really has none."], "caution": "Some of these results are doubtful; see the notes after them.", "structure": {"cell": {"a": 4.025, "b": 13.964, "c": 10.541}, "sites": [["Rb", "4c", 0, 0.2612, 0.25], ["Ce", "4a", 0, 0, 0], ["Ni", "4c", 0, 0.536, 0.25], ["S", "4c", 0, 0.9528, 0.25], ["S", "8f", 0, 0.3774, 0.5673]], "relaxed_in": "r²SCAN+rVV10", "starting_structure": "a calculated one from the Alexandria database"}, "values": {"refractive_index_at_long_wavelengths": 2.63, "electronic_permittivity": 6.93, "refractive_index_at_589_nm": 3.13, "refractive_index_at_589_nm_by_polarisation": {"along a": 3.71, "along b": 2.5, "along c": 3.22}, "birefringence_at_long_wavelengths": 0.636, "birefringence_at_589_nm": 1.214, "abbe_number": null, "onset_of_direct_absorption_at_1_per_μm_eV": 1.66, "onset_above_band_gap_eV": 0.09, "onset_of_direct_absorption_at_10_per_μm_eV": 1.92, "direct_absorption_at_589_nm_per_μm": 35, "efficiency_of_an_ideal_solar_cell_0.5_μm_thick_by_direct_absorption_percent": 27.2}, "ground_state": {"method": "r²SCAN+rVV10", "program": "dft", "energy_above_hull_meV_per_atom": 28, "magnetic_order": "antiferromagnetic", "kind_of_order_is_decided_in_this_method": false}, "notes_on_the_results": {"notes": ["Every transition is moved up by 1.09 eV, which makes the least direct gap 1.57 eV, as in HSE06. That is also its band gap, to within 0.02 eV.", "The transition across r²SCAN+rVV10's least direct gap is forbidden or nearly so: its Kane energy 2|p|²/m is under 0.01 eV. The first transition at that point whose mean Kane energy is 1 eV or more lies 2.96 eV higher.", "Some polarisation reaches 1 per μm at 1.65 eV, and at 1.77 eV all of them do, a spread of 0.12 eV. By axis, it is first reached at 1.66 eV along a, 1.77 eV along b and 1.65 eV along c.", "Up to 9 eV, the mean ε₂, smoothed by 0.1 eV, has peaks of 8.5 at 2.1 eV, 5.0 at 3.2 eV, 5.7 at 5.5 eV and 5.8 at 8.2 eV.", "Light of 589 nm lies above the direct gap, so the index there is the real part of a complex one, which we haven't tested and which can change fast with the wavelength. The mean index doesn't rise from 656 nm to 486, where it is 3.82 and 2.46, so it has no Abbe number.", "Sunlight (AM1.5G) offers 26.7 mA/cm² above the band gap of 1.56 eV, of which a film 500 nm thick on a mirror, with no reflection at its front, absorbs 23.4. With only the radiative loss of a perfect absorber with that gap, a film's efficiency would be 27.2%. That is as uncertain as the absorption near the edge.", "The shift exceeds the gap that it corrects, so the strength of the absorption near the edge is uncertain. Where that absorption is strong, the index is uncertain too, even at long wavelengths. In a magnet one shift for all transitions is crude, and those within an ion's own shell, which colour many such crystals, are missing. r²SCAN+rVV10 misplaces the f levels of Ce, so the transitions from or to them are unreliable.", "The remaining notes are on the crystal's structure and ground state.", "The magnetic order is undecided, since the lowest states are too close to rank with confidence.", "The gap depends on the order: in r²SCAN+rVV10 and on the same k-points, another state, with a net moment of 1.0 μB per formula unit, has a gap that is 0.28 eV narrower.", "Its Ce comes out tetravalent, with no moment, which is doubtful in a compound without N, O, F or Cl: in our tests Ce was trivalent in all 30 such compounds that had a gap and a measured structure, though most of their formulas ask for that. So the real crystal, if it exists, may have moments on Ce, and then a narrower gap or none, whatever the method's usual error."]}, "run_times": {"this_property": ["HSE06 single point with band energies (24 atoms, 12 k-points, bands at 6 k-points, spin-polarised): 43 min on 16 vCPUs (Intel Xeon).", "r²SCAN+rVV10 single point with independent-particle optics, 2 runs (24 atoms, 72 k-points, spin-polarised): 2.2 min (1 k-point for the optics, 98 empty bands) and 51 min (176 empty bands, k·p interpolation between the k-points) on 16 vCPUs (AMD EPYC).", "Together these used 26 vCPU-hours."]}}